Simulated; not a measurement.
{"formula": "CdZn2S3", "space_group": "Cc", "property": "Seebeck coefficient against doping and temperature", "of": {"carriers": "holes"}, "method": {"name": "Boltzmann equation at a constant relaxation time, on HSE06's bands with spin–orbit coupling, as our own script fitted them to its levels and r²SCAN's", "program": "The DFT code and BoltzTraP2 26.3.1", "known_error": "In our only tests with gaps over 1 eV in r²SCAN, on three oxides and TiCoSb, whose gaps reach 2.2 eV, it fell short of all 14 measured coefficients, typically by a third."}, "notes": ["BoltzTraP2 interpolated the bands from 382 k-points that symmetry leaves distinct, and misses further points near the edges by about 2 meV.", "Each mass is that of one parabolic band with as many holes and the same conductivity or Seebeck coefficient.", "The values without an axis are for grains of all orientations side by side. In so low a symmetry the axes are the conductivity's principal ones, which are found anew at each doping and temperature.", "While one sign of carrier conducts, the coefficient depends on how the relaxation time changes with energy, and not on its length. The second set of values has scattering in proportion to the density of states, which in doped crystals missed measurements by more, nearly always falling short, and sometimes had the wrong sign.", "Doping only moves the Fermi level in the static crystal's bands, which is crude at 10²¹ per cm³. Phonon drag and polarons are left out, and whether the crystal can be so doped or so heated isn't calculated.", "The remaining notes are on the crystal's structure and ground state.", "The gap in r²SCAN is typically 20 to 30% too narrow, by our tests."], "caution": "Some of these results are doubtful; see the notes after them.", "structure": {"cell": {"a": 6.787, "b": 11.804, "c": 6.76, "beta": 109.08}, "sites": [["Cd", "4a", 0, 0.0869, 0], ["Zn", "4a", 0.0004, 0.417, 0.0028], ["Zn", "4a", 0.0017, 0.2547, 0.5038], ["S", "4a", 0.1053, 0.4185, 0.3696], ["S", "4a", 0.1357, 0.2625, 0.8717], ["S", "4a", 0.1386, 0.0947, 0.3946]], "relaxed_in": "r²SCAN", "starting_structure": "a calculated one from the Alexandria database"}, "values": {"net_doping_per_cm3": [1e+18, 1e+19, 1e+20, 1e+21], "seebeck_coefficient_microvolt_per_K": {"300 K": [571, 375, 194, 67], "600 K": [679, 481, 288, 119], "900 K": [734, 535, 339, 155]}, "seebeck_coefficient_with_scattering_by_density_of_states_microvolt_per_K": {"300 K": [481, 288, 128, 42], "600 K": [604, 406, 220, 79], "900 K": [668, 470, 277, 109]}, "seebeck_coefficient_by_axis_microvolt_per_K": {"best conducting": {"300 K": [560, 365, 188, 65], "600 K": [672, 475, 282, 116], "900 K": [728, 530, 334, 151]}, "second": {"300 K": [570, 374, 192, 68], "600 K": [678, 481, 287, 121], "900 K": [735, 537, 341, 158]}, "third": {"300 K": [586, 390, 206, 69], "600 K": [688, 490, 296, 120], "900 K": [738, 540, 343, 156]}}, "conductivity_over_relaxation_time_1e18_per_ohm_m_s": {"300 K": [0.032, 0.32, 3.2, 32], "600 K": [0.032, 0.32, 3.2, 31], "900 K": [0.031, 0.31, 3.1, 30]}, "conductivity_over_relaxation_time_by_axis_1e18_per_ohm_m_s": {"best conducting": {"300 K": [0.039, 0.38, 3.7, 34], "600 K": [0.036, 0.36, 3.5, 34], "900 K": [0.034, 0.34, 3.4, 32]}, "second": {"300 K": [0.033, 0.33, 3.3, 32], "600 K": [0.032, 0.32, 3.2, 32], "900 K": [0.032, 0.32, 3.2, 31]}, "third": {"300 K": [0.025, 0.25, 2.7, 30], "600 K": [0.028, 0.28, 2.8, 29], "900 K": [0.028, 0.28, 2.8, 28]}}, "fermi_level_below_the_valence_band_top_eV": {"300 K": [-0.09, -0.03, 0.04, 0.19], "600 K": [-0.26, -0.14, -0.01, 0.17], "900 K": [-0.45, -0.27, -0.08, 0.15]}, "conductivity_mass_in_electron_masses": {"300 K": [0.87, 0.87, 0.88, 0.88], "600 K": [0.88, 0.88, 0.88, 0.9], "900 K": [0.91, 0.91, 0.91, 0.94]}, "seebeck_mass_in_electron_masses": {"300 K": [1.8, 1.8, 2.0, 2.3], "600 K": [2.1, 2.1, 2.1, 2.2], "900 K": [2.1, 2.1, 2.1, 2.1]}, "highest_power_factor_over_relaxation_time_1e10_W_per_m_K2_s": {"300 K": 16, "600 K": 45, "900 K": 72}, "doping_at_that_power_factor_per_cm3": {"300 K": 5e+20, "600 K": 8e+20, "900 K": 1e+21}, "seebeck_coefficient_at_that_power_factor_microvolt_per_K": {"300 K": 100, "600 K": 134, "900 K": 155}, "gap_of_these_bands_eV": 2.8}, "ground_state": {"method": "r²SCAN", "program": "dft", "energy_above_hull_meV_per_atom": 10, "magnetic_order": "none"}, "notes_on_the_results": {"notes": ["The bands are r²SCAN's, corrected by a fit to HSE06's own levels at 39 k-points. Near the edges the fit misses a point that is left out of it by about 4 meV, on average.", "The bands have a gap of 2.80 eV, against a gap of 2.17 eV in r²SCAN with spin–orbit coupling.", "Within 0.3 eV of their top, the valence bands have maxima at Γ (one valley, shared by 2 bands) and at Γ (one valley, 0.08 eV lower).", "The highest power factor is sought among the dopings of 10¹⁷ to 10²¹ per cm³ that give the coefficient the carriers' own sign, and leave the Fermi level within 0.5 eV of the gap. At 900 K it is still rising at one of those limits."]}, "run_times": {"this_property": ["r²SCAN+SOC single point with band energies, 8 runs (12 atoms, 36 k-points): from 16 s (bands at 11 k-points) to 45 s (bands at 84 k-points) on 16 vCPUs (AMD EPYC), summing to 4.1 min.", "Gaussian-process model of a hybrid's correction to the bands, 3 runs: 2 to 3 s each on 4 vCPUs (Intel Xeon), summing to 8 s.", "HSE06+SOC single point with band energies, 2 runs (12 atoms, 20 k-points, light settings): 2.8 min (bands at 12 k-points) and 3.5 min (bands at 18 k-points) on 16 vCPUs (AMD EPYC).", "BoltzTraP2, band interpolation and Boltzmann transport (12 atoms, 14 bands, 382 irreducible k-points): 6 s on 4 vCPUs (Intel Xeon).", "BoltzTraP2, band interpolation and search for valleys (12 atoms, 14 bands, 382 irreducible k-points): 4 s on 4 vCPUs (Intel Xeon).", "Together these used 2.8 vCPU-hours."]}}